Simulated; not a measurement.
{"formula": "Ni4Pd5", "space_group": "I4/mmm", "property": "a calculation that gave no result", "of": {"calculation": "small strains"}, "method": {"name": "small strains, for the crystal as relaxed in r²SCAN", "program": "The DFT code for the ground state"}, "notes": ["The remaining notes are on the crystal's structure and ground state.", "r²SCAN can give a metal moments that are too large, or that the real one lacks, and can choose the wrong order."], "structure": {"cell": {"a": 7.889, "c": 3.839}, "sites": [["Ni", "8i", 0.3448, 0, 0], ["Pd", "2a", 0, 0, 0], ["Pd", "8h", 0.329, 0.329, 0]], "relaxed_in": "r²SCAN", "starting_structure": "a calculated one from the Alexandria database"}, "ground_state": {"method": "r²SCAN", "program": "dft", "energy_above_hull_meV_per_atom": 38, "magnetic_order": "ferromagnetic"}, "notes_on_the_results": {"notes": ["A strained cell's electrons did not reach self-consistency.", "The remaining notes are on the crystal's structure and ground state.", "Another structure of this formula, one from Alexandria in space group Immm, lies 8 meV per atom below the crystal."]}, "run_times": {"this_calculation": ["r²SCAN relaxation in a fixed cell for the elastic constants, with its SCF unconverged, 10 runs (9 atoms, 17×17×17 k-mesh, spin-polarised): 14 to 54 min each on 16 vCPUs (AMD EPYC), summing to 4.7 h.", "r²SCAN relaxation in a fixed cell for the elastic constants (9 atoms, 17×17×17 k-mesh, spin-polarised, 4 steps): 19 min on 16 vCPUs (AMD EPYC).", "Together these used 81 vCPU-hours."]}}